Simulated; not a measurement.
{"formula": "Ca3Zn2In9", "space_group": "Immm", "property": "electric field gradients and quadrupole couplings", "method": {"name": "r²SCAN", "program": "dft", "known_error": "In our tests on 74 crystals, 83 quadrupole couplings of various elements lay typically 10% from the measured ones, and within 25% four times in five, though small ones can be far off."}, "notes": ["The gradients are for atoms at rest. Vzz is the tensor's principal value of largest size. A coupling is the size of eQVzz/h, for the isotope's tabulated quadrupole moment Q (Stone, IAEA, INDC(NDS)-0833, 2021). A site's number counts its element's sites in the structure's order.", "Spin–orbit coupling is left out, which can move the gradients at and beside In. In our tests it moved some heavy elements' by next to nothing, and Bi's in Bi₂Se₃ by over half."], "caution": "Some of these results are doubtful; see the notes after them.", "values": {"sites": {"Ca1": {"Vzz_1e21_V_per_m2": 1.22, "asymmetry": 0.21, "isotope": "43Ca", "quadrupole_coupling_size_MHz": 1.21, "highest_NQR_line_MHz": 0.257}, "Ca2": {"Vzz_1e21_V_per_m2": 0.4, "asymmetry": 0.18, "isotope": "43Ca", "quadrupole_coupling_size_MHz": 0.394, "highest_NQR_line_MHz": 0.084}, "Zn": {"Vzz_1e21_V_per_m2": 1.17, "asymmetry": 0.29, "isotope": "67Zn", "quadrupole_coupling_size_MHz": 3.46, "highest_NQR_line_MHz": 1.02}, "In1": {"Vzz_1e21_V_per_m2": -3.71, "asymmetry": 0.4, "Vzz_axis": "along c", "isotope": "115In", "quadrupole_coupling_size_MHz": 69.3, "highest_NQR_line_MHz": 11.4}, "In2": {"Vzz_1e21_V_per_m2": 7.64, "asymmetry": 0.87, "Vzz_axis": "at 80° to its shortest bond (to In)", "isotope": "115In", "quadrupole_coupling_size_MHz": 143, "highest_NQR_line_MHz": 22.2}, "In3": {"Vzz_1e21_V_per_m2": -3.16, "asymmetry": 0.35, "Vzz_axis": "along a", "isotope": "115In", "quadrupole_coupling_size_MHz": 58.9, "highest_NQR_line_MHz": 9.72}}}, "structure": {"cell": {"a": 4.696, "b": 10.998, "c": 13.518}, "sites": [["Ca", "2a", 0, 0, 0], ["Ca", "4i", 0, 0, 0.3063], ["Zn", "4h", 0, 0.1775, 0.5], ["In", "2d", 0.5, 0, 0.5], ["In", "8l", 0, 0.2867, 0.1458], ["In", "8l", 0, 0.3692, 0.3575]], "relaxed_in": "r²SCAN", "starting_structure": "a calculated one from the Alexandria database"}, "ground_state": {"method": "r²SCAN", "program": "dft", "energy_above_hull_meV_per_atom": 55, "magnetic_order": "none"}, "notes_on_the_results": {"notes": ["At In1, a coarser mesh of k-points changes the gradient by 10%.", "By Löwdin's projections, In1's p orbital along the axis of Vzz holds 0.78 electrons, and the two across it 0.85 each on average; In2's p orbital along the axis of Vzz holds 0.65 electrons, and the two across it 0.78 each on average; In3's p orbital along the axis of Vzz holds 0.80 electrons, and the two across it 0.78 each on average. These counts move charge from anions to cations, so they compare only between sites with like neighbours, and to about 0.03 electron. In our tests an imbalance of under 0.2 electron followed the gradient poorly.", "At Ca1, Ca2 and Zn, a coarser mesh of k-points may change the gradient by up to a quarter, or by 0.04 × 10²¹ V/m² where it is small.", "Where the asymmetry is near 1, Vzz's sign and axis say little."]}, "run_times": {"this_property": ["r²SCAN single point with electric field gradients, 2 runs (14 atoms): 14 s (288 k-points) and 21 s (576 k-points) on 16 vCPUs (Intel Xeon).", "r²SCAN single point (14 atoms, 288 k-points): 27 s on 16 vCPUs (Intel Xeon).", "Together these used 17 vCPU-minutes."]}}